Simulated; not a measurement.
{"material": "amorphous Ti₀.₅Y₀.₅O₁.₂₇N₀.₃₂ on monolayer MoS₂", "family": "amorphous insulators on monolayer channels", "design": {"channel": "MoS2", "host": "Y", "guest": "Ti", "share": 0.5, "nitrogen": 0.2}, "what": "one periodic stack of partly crystallised Ti₀.₅Y₀.₅O₁.₂₇N₀.₃₂ and monolayer MoS₂, with two interfaces", "formula": "Mo12Ti22Y22H8N14O60S24", "method": "A stack is periodic, with one perfect trigonal prismatic sheet of 12 formula units between the two faces of a film of the insulator. The film was melted and quenched alone by the learned potential PET-MAD, with every mass set to 25 u, and four hydrogens on each face, which extra anions balance (two H₂O in an oxide). Restraints kept it within 21 Å, the anions apart, and each hydrogen on an anion near its face. That potential, with D3's dispersion, laid the sheet on the film and set the stack's height. Then r²SCAN+rVV10 relaxed its atoms for up to about eight steps at Γ, and r²SCAN at one other k-point lined up the sheet and the film's middle by the potentials at their atoms. The insulator's edges are medians over 6 cells of the glass alone, which PET-MAD quenched and r²SCAN relaxed. They are from PBE0 with 1/ε∞ of exact exchange, in one snapshot of PET-MAD's zero-point and 300 K vibrations. The sheet is cut from the 2H crystal, as r²SCAN+rVV10 relaxes that. Its edges are the free sheet's in HSE06, each moved as spin–orbit coupling moves r²SCAN's. The code is our DFT code, but for the crystal, the spin–orbit shifts and the glass's ε∞, which are VASP's.", "check_against_measurements": {"summary": "This method failed its check, against 20 barriers for holes by photoemission on MoS₂ and WS₂ of one or more layers. A change of insulator was 1.31 eV off (root mean square), where 0.5 was allowed and predicting no change gives 1.28. The values were 1.0 eV off, and the worst, one each of TiO₂ and ZnO, 2.5 eV. Three changes of channel on silica were 0.95 eV off, against 0.57. Six conduction edges by internal photoemission were from 0.4 eV too low to 1.4 eV too high. These figures are from before hydrogen was tethered to the anions in the melt. The channel's gap, which the barrier for electrons subtracts, is unchecked, as are the density, the permittivity and the bonds.", "properties": {}}, "caveats": ["The barriers rest on the dipoles of the film's faces, which the potential and the assumed amount of hydrogen set, and the standard errors leave that out. The potential feels no long-range field, and nothing keeps a film unpolarised. So a stack's barriers are for the film's middle, between faces whose own can differ by 2 eV. An insulator that is grown on a sheet may meet it quite differently, and its screening of the sheet's gap isn't included.", "A stack has a gap if r²SCAN gives it over 0.3 eV at its one k-point. The others are averaged in, and the mean is unsound if they are the majority.", "By our own rule, a cell is partly crystallised if its cations' strongest Bragg peak is over half a perfect crystal's. Glassy ones have 0.15 to 0.4 of it, and some lie between.", "The hybrid's gaps of these glasses can miss those of real films by about 2 eV either way. Silica's is 9.9 eV against a measured 8.9 (Afanas'ev and Stesmans, 2000).", "The quick quench leaves defects in some films, such as molecules of water, or silicon with under four anions."], "against_photoemission": "This very pair wasn't compared. In the check's TiO₂ on monolayer MoS₂, the barrier for holes is within 0.1 eV of one group's measured value. In the check's TiO₂ on multilayer MoS₂, the barrier for holes is 2.49 eV above one group's measured value. Those two groups' measurements conflict by about 2.5 eV, once the calculated change with thickness is allowed for. Nitrogen moves the valence edge, and this design may miss by another amount.", "this_stack": {"electron_barrier_ev": 2.096, "hole_barrier_ev": 0.059, "r2scan_gap_at_one_k_point_ev": 1.419}, "mean_of_all_stacks": {"electron_barrier_ev": 2.065, "hole_barrier_ev": 0.09, "percent_with_a_gap": 100.0}, "partly_crystallised": true, "strongest_bragg_peak_of_the_cations": 0.604, "closest_pair_across_without_hydrogen": {"atoms": "S–O", "angstrom": 2.88}, "hydrogens_on_no_anion": 0, "oxygens_with_two_or_more_hydrogens": 0, "quench_ps": 14.7, "structure_from_learned_potential": {"lattice_angstrom": [[11.0, 0.0, 0.0], [-5.5, 9.526, 0.0], [0.0, 0.0, 25.263]], "sites_fractional": [["Mo", 0.1635, 0.6643, 0.0515], ["S", 0.828, 0.3312, 0.9902], ["S", 0.8318, 0.3328, 0.1135], ["Mo", 0.3283, 0.9959, 0.0531], ["S", 0.9965, 0.6638, 0.9899], ["S", 0.997, 0.6656, 0.113], ["Mo", 0.1635, 0.1643, 0.0514], ["S", 0.8304, 0.83, 0.989], ["S", 0.8305, 0.8323, 0.1122], ["Mo", 0.3309, 0.4988, 0.0516], ["S", 0.9973, 0.1659, 0.9889], ["S", 0.9948, 0.1644, 0.1117], ["Mo", 0.4969, 0.8311, 0.0511], ["S", 0.1643, 0.498, 0.9899], ["S", 0.1633, 0.4976, 0.1128], ["Mo", 0.4985, 0.334, 0.0534], ["S", 0.1647, 0.9977, 0.9901], ["S", 0.161, 0.997, 0.1134], ["Mo", 0.6637, 0.6647, 0.0512], ["S", 0.3333, 0.332, 0.9913], ["S", 0.3292, 0.3321, 0.1134], ["Mo", 0.8295, 0.9972, 0.0502], ["S", 0.4971, 0.665, 0.9895], ["S", 0.4976, 0.6657, 0.1126], ["Mo", 0.6656, 0.1644, 0.0527], ["S", 0.3299, 0.832, 0.9904], ["S", 0.3306, 0.8297, 0.1136], ["Mo", 0.8298, 0.4983, 0.0519], ["S", 0.497, 0.165, 0.9947], ["S", 0.4975, 0.1647, 0.1144], ["Mo", 0.9967, 0.8309, 0.0511], ["S", 0.6633, 0.4971, 0.9905], ["S", 0.6654, 0.5012, 0.1139], ["Mo", 0.9965, 0.332, 0.0509], ["S", 0.6624, 0.9982, 0.9892], ["S", 0.6644, 0.9963, 0.1128], ["Ti", 0.0163, 0.5403, 0.837], ["O", 0.6417, 0.8347, 0.5525], ["N", 0.4409, 0.6383, 0.8201], ["Y", 0.301, 0.4909, 0.5984], ["Y", 0.6598, 0.8809, 0.8424], ["O", 0.5513, 0.9428, 0.33], ["Ti", 0.3717, 0.978, 0.8307], ["Ti", 0.7744, 0.3033, 0.6958], ["O", 0.1299, 0.1647, 0.2166], ["O", 0.092, 0.6776, 0.3667], ["Y", 0.6951, 0.2658, 0.8275], ["O", 0.365, 0.0295, 0.6763], ["Ti", 0.1072, 0.4557, 0.725], ["O", 0.567, 0.2016, 0.4686], ["O", 0.9095, 0.9557, 0.3942], ["O", 0.8452, 0.4067, 0.7621], ["Y", 0.4752, 0.657, 0.73], ["O", 0.076, 0.6394, 0.5749], ["N", 0.0869, 0.1305, 0.6476], ["O", 0.7974, 0.7065, 0.6086], ["O", 0.654, 0.7286, 0.3358], ["O", 0.4493, 0.1566, 0.3539], ["O", 0.7321, 0.7191, 0.8272], ["O", 0.4916, 0.737, 0.4083], ["Y", 0.0707, 0.0054, 0.4614], ["O", 0.8904, 0.9871, 0.8639], ["O", 0.9296, 0.7622, 0.7426], ["O", 0.057, 0.5448, 0.6699], ["O", 0.6316, 0.6084, 0.707], ["O", 0.0566, 0.3536, 0.5935], ["O", 0.3232, 0.6175, 0.3305], ["O", 0.4069, 0.2889, 0.6555], ["O", 0.9022, 0.4405, 0.429], ["O", 0.1225, 0.393, 0.3952], ["O", 0.288, 0.1824, 0.4435], ["Ti", 0.1847, 0.7594, 0.4271], ["Y", 0.9711, 0.4375, 0.3511], ["O", 0.2881, 0.2025, 0.751], ["O", 0.9582, 0.2228, 0.2897], ["Y", 0.9171, 0.866, 0.6753], ["N", 0.9384, 0.2538, 0.6951], ["O", 0.5922, 0.3984, 0.8239], ["O", 0.9268, 0.6389, 0.8366], ["O", 0.3245, 0.8373, 0.7785], ["Y", 0.5821, 0.9301, 0.6176], ["O", 0.8085, 0.1899, 0.372], ["O", 0.0988, 0.8701, 0.6306], ["Y", 0.3712, 0.2477, 0.834], ["Ti", 0.6095, 0.6348, 0.4057], ["N", 0.6935, 0.9897, 0.4581], ["Y", 0.9389, 0.7648, 0.3498], ["Y", 0.4307, 0.387, 0.4929], ["O", 0.4255, 0.8128, 0.681], ["O", 0.1719, 0.6401, 0.8801], ["O", 0.0246, 0.7385, 0.4662], ["N", 0.1502, 0.5737, 0.7817], ["Ti", 0.4344, 0.1969, 0.7128], ["Ti", 0.112, 0.1847, 0.7247], ["O", 0.2572, 0.406, 0.5153], ["Ti", 0.965, 0.4604, 0.5999], ["O", 0.8821, 0.5568, 0.3038], ["Y", 0.6784, 0.2428, 0.5466], ["Ti", 0.8527, 0.5634, 0.4572], ["Ti", 0.5101, 0.7702, 0.3366], ["O", 0.8944, 0.8983, 0.52], ["O", 0.3603, 0.707, 0.583], ["Y", 0.2183, 0.7556, 0.6435], ["Y", 0.4505, 0.793, 0.497], ["O", 0.8946, 0.396, 0.5297], ["Y", 0.9896, 0.2065, 0.8432], ["O", 0.7777, 0.1203, 0.8042], ["O", 0.2747, 0.4986, 0.6896], ["Ti", 0.2998, 0.5439, 0.3968], ["Y", 0.063, 0.3942, 0.4835], ["Ti", 0.6704, 0.6706, 0.5486], ["O", 0.4913, 0.1499, 0.8793], ["Ti", 0.7937, 0.9947, 0.5188], ["Ti", 0.4952, 0.9625, 0.7327], ["O", 0.9355, 0.9214, 0.2842], ["N", 0.9602, 0.0309, 0.7526], ["N", 0.6518, 0.1067, 0.6937], ["O", 0.3678, 0.9222, 0.4458], ["O", 0.1956, 0.9801, 0.528], ["O", 0.7939, 0.9783, 0.6586], ["N", 0.6159, 0.89, 0.7551], ["O", 0.1934, 0.1798, 0.3249], ["Ti", 0.0525, 0.1237, 0.2806], ["Ti", 0.9465, 0.1715, 0.6313], ["O", 0.6229, 0.3473, 0.7134], ["Y", 0.9806, 0.8716, 0.8189], ["O", 0.1198, 0.3172, 0.772], ["N", 0.767, 0.6105, 0.4054], ["O", 0.4314, 0.4733, 0.4036], ["Ti", 0.3094, 0.698, 0.8301], ["Ti", 0.849, 0.075, 0.4136], ["O", 0.1522, 0.9404, 0.3874], ["O", 0.9683, 0.1502, 0.4728], ["O", 0.4365, 0.2262, 0.5486], ["Ti", 0.287, 0.128, 0.3742], ["O", 0.7707, 0.5705, 0.52], ["O", 0.2177, 0.9999, 0.8397], ["Y", 0.6252, 0.4743, 0.6419], ["N", 0.4821, 0.1091, 0.7792], ["O", 0.4547, 0.8801, 0.8645], ["O", 0.9146, 0.3591, 0.8644], ["O", 0.5864, 0.6393, 0.4789], ["O", 0.2191, 0.2944, 0.8734], ["Ti", 0.396, 0.0611, 0.5047], ["Y", 0.5745, 0.0886, 0.3963], ["N", 0.5174, 0.5254, 0.5761], ["N", 0.7756, 0.375, 0.6258], ["Y", 0.2634, 0.0961, 0.6103], ["Y", 0.7517, 0.5591, 0.7694], ["O", 0.7936, 0.1148, 0.5712], ["Ti", 0.7895, 0.052, 0.7333], ["Y", 0.9898, 0.7717, 0.5559], ["N", 0.4828, 0.0004, 0.5506], ["N", 0.2361, 0.6317, 0.452], ["H", 0.7975, 0.5127, 0.283], ["H", 0.8794, 0.1835, 0.3159], ["H", 0.8349, 0.8847, 0.2867], ["H", 0.2235, 0.2067, 0.2025], ["H", 0.7058, 0.6558, 0.857], ["H", 0.2338, 0.3174, 0.9106], ["H", 0.4843, 0.1349, 0.9174], ["H", 0.4293, 0.5538, 0.841]]}, "structure_after_r2scan": {"lattice_angstrom": [[11.0, 0.0, 0.0], [-5.5, 9.526, 0.0], [0.0, 0.0, 25.263]], "sites_fractional": [["Mo", 0.0964, 0.6827, 0.047], ["S", 0.7632, 0.3486, 0.9852], ["S", 0.7632, 0.35, 0.1091], ["Mo", 0.2619, 0.0155, 0.0477], ["S", 0.9303, 0.6824, 0.9843], ["S", 0.9298, 0.6835, 0.1083], ["Mo", 0.0962, 0.1819, 0.0477], ["S", 0.7611, 0.8482, 0.9844], ["S", 0.7639, 0.8495, 0.1085], ["Mo", 0.2624, 0.5179, 0.0485], ["S", 0.9318, 0.1837, 0.9851], ["S", 0.9296, 0.1816, 0.1093], ["Mo", 0.43, 0.8497, 0.0474], ["S", 0.095, 0.5146, 0.9863], ["S", 0.0948, 0.5167, 0.1098], ["Mo", 0.4308, 0.351, 0.0486], ["S", 0.0973, 0.017, 0.9848], ["S", 0.0944, 0.0137, 0.1089], ["Mo", 0.5959, 0.6828, 0.0473], ["S", 0.2641, 0.3524, 0.9882], ["S", 0.2628, 0.35, 0.1099], ["Mo", 0.7641, 0.0162, 0.0468], ["S", 0.4282, 0.6823, 0.9855], ["S", 0.4308, 0.6844, 0.1096], ["Mo", 0.5965, 0.183, 0.0476], ["S", 0.2638, 0.85, 0.9852], ["S", 0.2628, 0.8489, 0.1091], ["Mo", 0.7636, 0.5163, 0.0468], ["S", 0.4275, 0.1844, 0.9872], ["S", 0.4294, 0.1822, 0.1099], ["Mo", 0.9296, 0.8493, 0.0461], ["S", 0.5956, 0.5157, 0.9854], ["S", 0.5987, 0.5179, 0.1094], ["Mo", 0.9296, 0.3488, 0.0477], ["S", 0.5971, 0.0159, 0.9858], ["S", 0.5978, 0.0164, 0.109], ["Ti", 0.0384, 0.5279, 0.8366], ["O", 0.6585, 0.8298, 0.5541], ["N", 0.4703, 0.6291, 0.82], ["Y", 0.3171, 0.4856, 0.5987], ["Y", 0.6833, 0.8719, 0.8416], ["O", 0.5603, 0.9372, 0.3313], ["Ti", 0.3962, 0.9649, 0.8337], ["Ti", 0.7986, 0.3004, 0.6974], ["O", 0.1344, 0.1762, 0.2154], ["O", 0.1097, 0.6781, 0.3666], ["Y", 0.7201, 0.2568, 0.8277], ["O", 0.3866, 0.0189, 0.6789], ["Ti", 0.133, 0.4498, 0.7255], ["O", 0.5816, 0.1947, 0.4703], ["O", 0.9263, 0.9566, 0.3944], ["O", 0.8735, 0.4054, 0.7648], ["Y", 0.4977, 0.6523, 0.7291], ["O", 0.0919, 0.6338, 0.5747], ["N", 0.1082, 0.1248, 0.6491], ["O", 0.8149, 0.7015, 0.6093], ["O", 0.6672, 0.7254, 0.336], ["O", 0.4643, 0.1563, 0.3561], ["O", 0.7578, 0.7096, 0.831], ["O", 0.5073, 0.733, 0.4091], ["Y", 0.0877, 0.0024, 0.4619], ["O", 0.9122, 0.9771, 0.8672], ["O", 0.9534, 0.7558, 0.7454], ["O", 0.0832, 0.5379, 0.6688], ["O", 0.6613, 0.6095, 0.7087], ["O", 0.0746, 0.3458, 0.5926], ["O", 0.3369, 0.6107, 0.3317], ["O", 0.432, 0.2788, 0.6575], ["O", 0.9218, 0.4429, 0.4301], ["O", 0.1365, 0.3865, 0.3963], ["O", 0.2991, 0.1841, 0.4422], ["Ti", 0.2014, 0.7536, 0.4279], ["Y", 0.9872, 0.4364, 0.3519], ["O", 0.3111, 0.1932, 0.7529], ["O", 0.9715, 0.226, 0.2939], ["Y", 0.9319, 0.8548, 0.678], ["N", 0.9567, 0.2491, 0.6951], ["O", 0.6152, 0.3895, 0.8271], ["O", 0.9559, 0.6333, 0.8395], ["O", 0.3518, 0.8276, 0.7816], ["Y", 0.6014, 0.9258, 0.6187], ["O", 0.8197, 0.1872, 0.3745], ["O", 0.1165, 0.863, 0.6325], ["Y", 0.3958, 0.2329, 0.8359], ["Ti", 0.6256, 0.6345, 0.4064], ["N", 0.7078, 0.9836, 0.4595], ["Y", 0.9576, 0.7656, 0.3494], ["Y", 0.4492, 0.3831, 0.4929], ["O", 0.4436, 0.8037, 0.6814], ["O", 0.1956, 0.6156, 0.8812], ["O", 0.0447, 0.7403, 0.4674], ["N", 0.1773, 0.5692, 0.7817], ["Ti", 0.4591, 0.1891, 0.7152], ["Ti", 0.1336, 0.1748, 0.7263], ["O", 0.2778, 0.4068, 0.5148], ["Ti", 0.9842, 0.4545, 0.6003], ["O", 0.8946, 0.5546, 0.3058], ["Y", 0.6947, 0.2377, 0.5479], ["Ti", 0.8725, 0.5661, 0.4577], ["Ti", 0.5225, 0.7654, 0.3376], ["O", 0.9118, 0.8948, 0.5206], ["O", 0.3771, 0.7013, 0.583], ["Y", 0.2381, 0.7495, 0.6429], ["Y", 0.4685, 0.7868, 0.4981], ["O", 0.9095, 0.3875, 0.5308], ["Y", 0.0093, 0.1938, 0.842], ["O", 0.7964, 0.1075, 0.8063], ["O", 0.2987, 0.4898, 0.6898], ["Ti", 0.3142, 0.5362, 0.3975], ["Y", 0.0804, 0.3905, 0.485], ["Ti", 0.6858, 0.6648, 0.5499], ["O", 0.5237, 0.1377, 0.8817], ["Ti", 0.8112, 0.9903, 0.5202], ["Ti", 0.5091, 0.9532, 0.7332], ["O", 0.9497, 0.9233, 0.2843], ["N", 0.9805, 0.0248, 0.7551], ["N", 0.6712, 0.1038, 0.6977], ["O", 0.3828, 0.9163, 0.4481], ["O", 0.2122, 0.9788, 0.5294], ["O", 0.8135, 0.9739, 0.6602], ["N", 0.6351, 0.8826, 0.7547], ["O", 0.2086, 0.1798, 0.322], ["Ti", 0.0628, 0.1255, 0.2811], ["Ti", 0.9676, 0.1654, 0.6325], ["O", 0.6473, 0.3442, 0.717], ["Y", 0.0053, 0.864, 0.8219], ["O", 0.1399, 0.3103, 0.7716], ["N", 0.7877, 0.6171, 0.4069], ["O", 0.4501, 0.4703, 0.4037], ["Ti", 0.3347, 0.6827, 0.8326], ["Ti", 0.8645, 0.074, 0.4156], ["O", 0.1689, 0.9427, 0.387], ["O", 0.9832, 0.1455, 0.4749], ["O", 0.4527, 0.2222, 0.5492], ["Ti", 0.3005, 0.129, 0.3736], ["O", 0.7861, 0.5647, 0.5203], ["O", 0.2428, 0.987, 0.8442], ["Y", 0.6456, 0.4692, 0.644], ["N", 0.5007, 0.0999, 0.7818], ["O", 0.4771, 0.8645, 0.8679], ["O", 0.9365, 0.3479, 0.8656], ["O", 0.5994, 0.6349, 0.4805], ["O", 0.2373, 0.2736, 0.8724], ["Ti", 0.4125, 0.0549, 0.507], ["Y", 0.5867, 0.0826, 0.3977], ["N", 0.5344, 0.5206, 0.5785], ["N", 0.7959, 0.372, 0.6278], ["Y", 0.2845, 0.089, 0.6126], ["Y", 0.7748, 0.5532, 0.7722], ["O", 0.8094, 0.1081, 0.5731], ["Ti", 0.8047, 0.0431, 0.7335], ["Y", 0.0076, 0.7694, 0.5573], ["N", 0.4985, 0.9956, 0.5533], ["N", 0.2518, 0.6265, 0.4524], ["H", 0.8039, 0.5076, 0.289], ["H", 0.8918, 0.1836, 0.3202], ["H", 0.8491, 0.8863, 0.2887], ["H", 0.2338, 0.2257, 0.2081], ["H", 0.7357, 0.649, 0.8615], ["H", 0.2584, 0.3294, 0.9043], ["H", 0.5202, 0.1154, 0.9188], ["H", 0.4842, 0.552, 0.8355]]}, "definitions": "The barrier for holes is the channel's valence edge less the insulator's, and that for electrons is the insulator's conduction edge less the channel's. By our own rule, the glass's valence edge passes over one filled level for every 20 anions, which in oxides usually puts it 0.2 to 0.7 eV under the highest, and with nitrogen can put it further. Its conduction edge passes over up to as many empty levels that are spread over fewer than ten atoms.", "run_times": ["r²SCAN and HSE06 on the channel in our DFT code, 2 runs (3 to 12 atoms): 8 to 30 s each on 16 vCPUs (AMD EPYC, Intel Xeon).", "melt, quench and vibrations of the glass with PET-MAD, 6 runs (104 atoms): 1,486 to 3,245 s each on 4 vCPUs (AMD EPYC).", "r²SCAN relaxation of the glass in our DFT code, 6 runs (104 atoms): 222 to 560 s each on 16 vCPUs (AMD EPYC).", "levels of the glass in our DFT code, once with HSE06 and twice with dielectric-dependent PBE0, 6 runs (104 atoms): 264 to 636 s each on 16 vCPUs (AMD EPYC, Intel Xeon).", "melt and quench of the film with PET-MAD, 16 runs (126 atoms): 1,068 to 2,293 s each on 4 vCPUs (AMD EPYC, Intel Xeon).", "relaxation of the sheet on the film with PET-MAD and D3, 16 runs (162 atoms): 354 to 714 s each on 4 vCPUs (AMD EPYC, Intel Xeon).", "r²SCAN+rVV10 relaxation of the stack in our DFT code, 16 runs (162 atoms): 73 to 143 s each on 16 vCPUs (AMD EPYC, Intel Xeon)."]}